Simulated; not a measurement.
{"formula": "Y3BiRu4O14", "space_group": "R-3m", "property": "band gap", "method": {"name": "HSE06, without phonons or spin–orbit coupling", "program": "dft", "known_error": "In our one test on a magnet of a 4d or 5d metal HSE06's gap was about 2 eV wider than the measured one, and in 44 magnetic insulators of 3d metals it missed by 0.7 eV on average."}, "notes": ["Whether the gap is direct is judged in the zone of the magnetic cell, which is twice as large as the crystal's primitive cell and folds its bands.", "Spin–orbit coupling, which is left out, may change this gap.", "The remaining notes are on the crystal's structure and ground state.", "The magnetic orders were compared without spin–orbit coupling, which is strong on Ru, and can change which is lowest.", "r²SCAN can choose the wrong magnetic order, or give one to a crystal that really has none."], "caution": "Some of these results are doubtful; see the notes after them.", "structure": {"cell": {"a": 7.222, "c": 17.611}, "sites": [["Y", "9d", 0.5, 0, 0.5], ["Bi", "3a", 0, 0, 0], ["Ru", "3b", 0, 0, 0.5], ["Ru", "9e", 0.5, 0, 0], ["O", "6c", 0, 0, 0.129], ["O", "18h", 0.1377, 0.8623, 0.6956], ["O", "18h", 0.1402, 0.8598, 0.4453]], "relaxed_in": "r²SCAN", "starting_structure": "a calculated one from the Materials Project"}, "values": {"band_gap_eV": 1.5, "gap_type": "indirect", "least_direct_gap_eV": 1.66, "band_gap_with_spin_orbit_eV": null}, "ground_state": {"method": "r²SCAN", "program": "dft", "energy_above_hull_meV_per_atom": 4, "band_gap_eV": 0.18, "band_gap_with_spin_orbit_eV": 0.17, "magnetic_order": "antiferromagnetic"}, "notes_on_the_results": {"notes": ["HSE06 can hold up moments and open a false gap in a compound of a 4d or 5d metal that is really a metal, as many ruthenates and molybdates are.", "HSE06 with spin–orbit coupling isn't set up here for magnets. The change that the coupling makes in r²SCAN would leave a gap of 1.50 eV, but what it does to this partly filled shell there needn't hold in HSE06.", "The remaining notes are on the crystal's structure and ground state.", "One compound that might be among its lowest competing phases, Bi₁₅Ru₁₆O₅₅ (from the Materials Project, space group Cm, with 172 atoms in its primitive cell), went uncalculated, so the energy above the hull may be too low.", "In its magnetic order, a distortion shifts atoms by up to 0.06 Å, which is averaged out in the structure that is given.", "The ground state's band edges weren't searched for again with spin–orbit coupling, so its gap with that may be too wide."]}, "run_times": {"this_property": ["HSE06 single point with band energies (44 atoms, 18 k-points, bands at 7 k-points, spin-polarised): 3.0 min on 32 vCPUs (AMD EPYC)."]}}